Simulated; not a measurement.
{"formula": "Cu3NbTe2Se2", "space_group": "Cmm2", "property": "orbital make-up of the electronic states", "method": {"name": "r²SCAN+rVV10, with Löwdin's projections of the states", "program": "our DFT code", "known_error": "In our tests on 61 crystals, our DFT code and VASP agreed within 0.05 eV on a centre and 1 point on a share nine times in ten, but another choice of orbitals often changes a share by 10 to 60% of itself, and typically moves a centre by 0.1 eV, or by 0.3 for an early metal's d and 0.7 for a metal's p."}, "notes": ["Our DFT code projects the states on free atoms' orbitals, made orthogonal by Löwdin's method, and our own script averages over energy, so counts and shares are approximate.", "A shell's centre is the mean energy of the middle 80% of its filled states, over all its element's atoms, and its marks are the means around their 10% and 90% points. Its count includes its share of the bonds, so a formally empty shell has one too.", "Energies are from the valence-band top, and states are counted down to −12 eV, or −17 for Nb 4d, Te 5s, Te 5p and Se 4p. A shell may have gaps between its marks, so its centre is a mean and needn't be a level. Weight in a distant band can pull a mark far out, and the centre too.", "The shares of the highest filled and the lowest empty state are means over any states that are degenerate with them. Those within 0.3 eV can differ, since a flatter band nearby can outweigh that state.", "The rest of the states lies in shells that aren't named, such as most elements' outer s, or in no orbital, as between the atoms. Most metals' empty p shells aren't projected on, so their neighbours' counts and shares take in part of that weight.", "These states are calculated without spin–orbit coupling, which would split Se 4p and Te 5p.", "The remaining notes are on the crystal's structure and ground state.", "r²SCAN+rVV10 puts Cu's and Ag's filled d levels too high, so such a compound's gap is typically 0.6 to 1.1 eV too narrow, and can close."], "values": {"filled_shells": {"Cu 3d": {"electrons_per_atom": 9.7, "centre_eV": -2.54, "lower_mark_eV": -3.9, "upper_mark_eV": -1.4}, "Nb 4d": {"electrons_per_atom": 4.3, "centre_eV": -3.0, "lower_mark_eV": null, "upper_mark_eV": -1.0}, "Te 5s": {"electrons_per_atom": 1.8, "centre_eV": -11.38, "lower_mark_eV": -11.7, "upper_mark_eV": -6.9}, "Te 5p": {"electrons_per_atom": 4.4, "centre_eV": -2.93, "lower_mark_eV": -5.0, "upper_mark_eV": -0.7}, "Se 4p": {"electrons_per_atom": 4.6, "centre_eV": -3.54, "lower_mark_eV": -5.2, "upper_mark_eV": -1.0}}, "shares_within_0.3_eV_of_the_valence_band_top_percent": {"Te 5p": 42, "Cu 3d": 29, "Se 4p": 23, "Nb 4d": 2, "the rest": 4}, "shares_within_0.3_eV_of_the_conduction_band_bottom_percent": {"Nb 4d": 50, "Te 5p": 17, "Se 4p": 11, "Cu 3d": 9, "Te 5s": 1, "the rest": 11}, "shares_of_the_highest_filled_state_percent": {"Te 5p": 52, "Cu 3d": 27, "Se 4p": 18, "Nb 4d": 1, "the rest": 3}, "shares_of_the_lowest_empty_state_percent": {"Nb 4d": 52, "Te 5p": 16, "Se 4p": 12, "Cu 3d": 10, "Te 5s": 1, "the rest": 10}}, "structure": {"cell": {"a": 8.076, "b": 8.251, "c": 5.742}, "sites": [["Cu", "2a", 0, 0, 0], ["Cu", "4c", 0.25, 0.25, 0.4865], ["Nb", "2a", 0, 0, 0.4936], ["Te", "4d", 0.2685, 0, 0.7588], ["Se", "4e", 0, 0.2421, 0.2472]], "relaxed_in": "r²SCAN+rVV10", "starting_structure": "a calculated one from the Materials Project"}, "ground_state": {"method": "r²SCAN+rVV10", "program": "our DFT code", "energy_above_hull_meV_per_atom": 2, "magnetic_order": "none"}, "notes_on_the_results": {"notes": ["Part of Nb 4d lies far down, among the s bands, which pull its lower mark down to −7.2 eV, so that isn't given as a value."]}, "run_times": {"this_property": ["Our DFT code, r²SCAN+rVV10 single point with density of states (8 atoms, 5×5×5 k-mesh, 10×10×10 k-mesh for the density of states): 36 s on 16 vCPUs (AMD EPYC)."]}}